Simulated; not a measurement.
{"material": "PdGa on F-terminated diamond(110)", "family": "contacts to diamond", "design": {"semiconductor": "diamond", "face": "(110)", "contact": "PdGa", "termination": "F"}, "name": "PdGa on F-terminated diamond(110)", "semiconductor": "diamond", "semiconductor_face": "(110)", "contact": "PdGa", "contact_structure": "relaxed from COD 8103055", "contact_space_group": "P2_13", "spin": "none, so any magnetic order is left out", "terminating_element": "F", "segregated_element": null, "method": "Periodic cells of alternating semiconductor and contact, each with two interfaces and its own orientation of the contact, which takes the strain. The learned potential PET-MAD chose each cell's endings and arrangement. Our DFT code then relaxed all but the semiconductor's middle in r²SCAN (PAW, 480 eV). A barrier joins r²SCAN's Fermi level to the bulk's HSE06 band edges through the electrostatic potential in that middle, with spin–orbit coupling in the valence edge. It and the interface energy are means of the cell's two interfaces. The interface energy is against the bulk semiconductor and the strained contact, whose strain energy is the learned potential's, at the chemical potentials given, which are in the middle of any range that is left free, and against the pure element for any added atoms. That with no reservoir has each cell at the potentials that favour it least, of those that the two crystals allow. A relaxation has settled once its forces are under 0.12 eV/Å and the next step promises under 0.03 eV, or once they are under 0.35 eV/Å and two steps have gained under 0.03 eV.", "check_against_measurements": {"summary": "This method failed its comparison with measurements on such contacts. Against published hole barriers of 38 contacts on bare or terminated diamond, it was 0.62 eV off (root mean square), and 0.31 eV too high on average. The difference between two contacts or terminations was 0.66 eV off, which ties with the 0.67 eV of predicting none. Compounds and interface energies are unchecked. That comparison came before terminated faces were made to keep their order, and a rerun of most of those cases was no better. The calculated gap is 5.30 eV, against a measured 5.47 (as quoted by Baumann and Nemanich, Journal of Applied Physics 83, 2072, 1998). So these values are this method's, and aren't known to be a real contact's.", "properties": {}}, "notes": ["with one cell, the barrier is that of the arrangement found, and another search could give a different one", "the interface energy includes the added atoms' binding, against their own gas or crystal, so it can be negative", "every interface is clean and at 0 K; the search lets the outer 3 to 4 Å of each crystal mix, which for a reactive metal can take up most or all of the contact, as that may be only 11 Å thick", "the search is short and can miss the lowest arrangement, and the barriers have no image lowering or band bending", "the k-mesh is shifted to leave out the zone's centre, so states at a band's very edge aren't sampled; a negative barrier means that the Fermi level lies in the band, and its size is rough", "VASP supplied the band edges' small steps from the k-mesh to the true extrema, and the spin–orbit shift", "each face has one terminating atom for each of its outer atoms, and the search favoured arrangements that keep that layer on it under the contact"], "electron_barrier_eV": 1.0, "hole_barrier_eV": 4.3, "hse06_band_gap_eV": 5.3, "interface_energy_J_per_m2": -3.39, "interface_energy_with_no_reservoir_J_per_m2": -3.39, "values_are": "means over the cells", "cells_without_a_result": 0, "barrier_standard_error_eV": 0.23, "barrier_standard_error_is": "from the 0.23 eV by which such a contact's cells usually scatter", "chemical_potentials_against_the_elements_eV": {"C": 0.0, "Pd": -0.66, "Ga": -0.66}, "cells": [{"contact_face": "(110)", "contact_strains_percent": [2.7, 2.7], "area_angstrom2": 35.9, "formula": "C104F16Ga15Pd15", "electron_barrier_eV": 1.0, "hole_barrier_eV": 4.3, "interface_energy_J_per_m2": -3.39, "k_mesh": [6, 4, 1], "largest_force_eV_per_angstrom": 0.343, "relaxation_settled": true, "thickest_mixed_layer_angstrom": 0.0, "contact_atoms": 30, "contact_atoms_over_3.6_angstrom_from_the_semiconductors": 30, "structure_from_the_learned_potential": {"lattice_angstrom": [[5.035, 0.0, 0.0], [0.0, 7.121, 0.0], [0.552, 0.785, 33.94]], "species": ["Ga", "Pd", "Ga", "Pd", "Pd", "Pd", "Ga", "Ga", "F", "F", "F", "F", "F", "F", "F", "F", "C", "C", "C", "C", "C", "C", "C", "C", "C", "C", "C", "C", "C", "C", "C", "C", "C", "C", "C", "C", "C", "C", "C", "C", "C", "C", "C", "C", "C", "C", "C", "C", "C", "C", "C", "C", "C", "C", "C", "C", "C", "C", "C", "C", "C", "C", "C", "C", "C", "C", "C", "C", "C", "C", "C", "C", "C", "C", "C", "C", "C", "C", "C", "C", "C", "C", "C", "C", "C", "C", "C", "C", "C", "C", "C", "C", "C", "C", "C", "C", "C", "C", "C", "C", "C", "C", "C", "C", "C", "C", "C", "C", "C", "C", "C", "C", "C", "C", "C", "C", "C", "C", "C", "C", "F", "F", "F", "F", "F", "F", "F", "F", "Ga", "Pd", "Pd", "Ga", "Pd", "Ga", "Ga", "Pd", "Ga", "Pd", "Pd", "Ga", "Pd", "Ga", "Ga", "Pd", "Ga", "Pd", "Pd", "Ga", "Pd", "Ga"], "cartesian_positions_angstrom": [[2.63, 0.616, -13.216], [5.057, 7.028, -12.639], [3.474, 4.729, -12.352], [1.021, 4.163, -11.81], [3.676, 2.31, -11.577], [2.508, 6.681, -10.973], [1.17, 1.798, -10.937], [5.044, 5.992, -10.375], [3.772, 1.322, -8.132], [1.261, 1.315, -8.13], [3.789, 4.873, -8.131], [1.255, 4.886, -8.132], [2.517, 6.732, -8.106], [5.046, 3.164, -8.114], [2.513, 3.182, -8.097], [-0.007, 6.746, -8.097], [3.775, 5.374, -6.863], [3.777, 1.81, -6.861], [2.516, 6.21, -6.858], [2.517, 2.644, -6.856], [5.032, 2.649, -6.859], [1.255, 1.815, -6.858], [1.255, 5.379, -6.866], [5.031, 6.206, -6.845], [3.78, 4.439, -5.666], [1.261, 0.875, -5.662], [1.261, 4.436, -5.672], [2.521, 3.578, -5.664], [2.52, 0.015, -5.663], [5.037, 3.577, -5.664], [3.777, 0.876, -5.666], [5.038, 0.017, -5.656], [3.778, 5.338, -4.405], [2.522, 2.674, -4.406], [0.003, 6.224, -4.405], [2.525, 6.232, -4.404], [0.005, 2.672, -4.409], [1.263, 1.779, -4.401], [1.266, 5.336, -4.408], [3.781, 1.779, -4.407], [0.0, 0.0, -3.147], [3.777, 4.451, -3.147], [0.0, 3.561, -3.147], [3.777, 0.89, -3.147], [2.518, 0.0, -3.147], [1.259, 4.451, -3.147], [2.518, 3.561, -3.147], [1.259, 0.89, -3.147], [1.259, 1.78, -1.888], [0.0, 6.231, -1.888], [1.259, 5.341, -1.888], [0.0, 2.67, -1.888], [3.777, 1.78, -1.888], [2.518, 6.231, -1.888], [3.777, 5.341, -1.888], [2.518, 2.67, -1.888], [2.518, 3.561, -0.629], [1.259, 0.89, -0.629], [2.518, 0.0, -0.629], [1.259, 4.451, -0.629], [0.0, 3.561, -0.629], [3.777, 0.89, -0.629], [0.0, 0.0, -0.629], [3.777, 4.451, -0.629], [3.777, 5.341, 0.629], [2.518, 2.67, 0.629], [3.777, 1.78, 0.629], [2.518, 6.231, 0.629], [1.259, 5.341, 0.629], [0.0, 2.67, 0.629], [1.259, 1.78, 0.629], [0.0, 6.231, 0.629], [0.0, 0.0, 1.888], [3.777, 4.451, 1.888], [0.0, 3.561, 1.888], [3.777, 0.89, 1.888], [2.518, 0.0, 1.888], [1.259, 4.451, 1.888], [2.518, 3.561, 1.888], [1.259, 0.89, 1.888], [1.259, 1.78, 3.147], [0.0, 6.231, 3.147], [1.259, 5.341, 3.147], [0.0, 2.67, 3.147], [3.777, 1.78, 3.147], [2.518, 6.231, 3.147], [3.777, 5.341, 3.147], [2.518, 2.67, 3.147], [0.001, 0.002, 4.404], [3.778, 0.891, 4.404], [3.776, 4.45, 4.402], [2.519, 0.002, 4.399], [1.257, 4.446, 4.398], [1.26, 0.89, 4.404], [2.517, 3.561, 4.402], [-0.001, 3.562, 4.4], [5.038, 6.228, 5.657], [3.78, 1.784, 5.658], [1.261, 1.78, 5.66], [2.518, 2.671, 5.659], [2.518, 6.232, 5.658], [1.26, 5.336, 5.655], [5.04, 2.67, 5.652], [3.778, 5.341, 5.659], [5.035, 0.011, 6.918], [1.26, 0.87, 6.915], [2.515, 3.572, 6.921], [3.778, 0.878, 6.911], [2.521, 0.012, 6.919], [1.257, 4.435, 6.914], [3.776, 4.433, 6.918], [-0.0, 3.57, 6.916], [3.783, 1.814, 8.098], [1.263, 1.804, 8.109], [2.521, 2.637, 8.11], [5.043, 6.201, 8.118], [2.525, 6.197, 8.114], [1.264, 5.365, 8.111], [5.042, 2.641, 8.117], [3.785, 5.368, 8.117], [3.783, 1.282, 9.355], [2.523, 3.146, 9.368], [1.263, 1.292, 9.368], [5.046, 6.706, 9.376], [1.257, 4.848, 9.362], [5.036, 3.142, 9.385], [3.78, 4.856, 9.37], [2.522, 6.71, 9.374], [4.123, 2.086, 11.67], [1.633, 1.47, 12.163], [4.137, 6.799, 12.42], [1.622, 6.135, 12.74], [3.076, 3.994, 13.034], [0.613, 3.469, 13.397], [3.106, 1.413, 14.144], [0.569, 0.651, 14.752], [4.094, 5.637, 14.69], [1.608, 4.988, 15.36], [4.18, 3.185, 15.643], [1.58, 2.554, 16.28], [3.091, 0.338, 16.405], [0.641, 6.709, 17.03], [3.169, 4.954, 17.385], [0.569, 4.219, 18.034], [4.106, 2.047, 18.046], [1.618, 1.419, 18.684], [4.112, 6.703, 19.074], [1.568, 6.07, 19.728], [3.084, 3.921, 19.711], [0.648, 3.208, 20.346]]}, "structure_relaxed_in_r2scan": {"lattice_angstrom": [[5.035, 0.0, 0.0], [0.0, 7.121, 0.0], [0.536, 0.814, 34.861]], "species": ["Ga", "Pd", "Ga", "Pd", "Pd", "Pd", "Ga", "Ga", "F", "F", "F", "F", "F", "F", "F", "F", "C", "C", "C", "C", "C", "C", "C", "C", "C", "C", "C", "C", "C", "C", "C", "C", "C", "C", "C", "C", "C", "C", "C", "C", "C", "C", "C", "C", "C", "C", "C", "C", "C", "C", "C", "C", "C", "C", "C", "C", "C", "C", "C", "C", "C", "C", "C", "C", "C", "C", "C", "C", "C", "C", "C", "C", "C", "C", "C", "C", "C", "C", "C", "C", "C", "C", "C", "C", "C", "C", "C", "C", "C", "C", "C", "C", "C", "C", "C", "C", "C", "C", "C", "C", "C", "C", "C", "C", "C", "C", "C", "C", "C", "C", "C", "C", "C", "C", "C", "C", "C", "C", "C", "C", "F", "F", "F", "F", "F", "F", "F", "F", "Ga", "Pd", "Pd", "Ga", "Pd", "Ga", "Ga", "Pd", "Ga", "Pd", "Pd", "Ga", "Pd", "Ga", "Ga", "Pd", "Ga", "Pd", "Pd", "Ga", "Pd", "Ga"], "cartesian_positions_angstrom": [[2.61, 0.6, -13.829], [5.03, 6.979, -13.319], [3.522, 4.703, -12.934], [1.067, 4.133, -12.434], [3.667, 2.278, -12.23], [2.513, 6.665, -11.573], [1.14, 1.765, -11.571], [5.048, 6.048, -11.022], [3.773, 1.329, -8.118], [1.261, 1.328, -8.116], [3.777, 4.868, -8.109], [1.262, 4.871, -8.112], [2.521, 6.713, -8.094], [5.034, 3.167, -8.097], [2.515, 3.171, -8.1], [-0.003, 6.715, -8.092], [3.776, 5.367, -6.862], [3.776, 1.813, -6.865], [2.519, 6.202, -6.854], [2.517, 2.65, -6.86], [5.034, 2.648, -6.861], [1.258, 1.813, -6.861], [1.26, 5.368, -6.862], [5.035, 6.201, -6.85], [3.777, 4.438, -5.664], [1.26, 0.879, -5.664], [1.259, 4.438, -5.664], [2.518, 3.574, -5.661], [2.518, 0.013, -5.661], [5.035, 3.574, -5.66], [3.775, 0.878, -5.665], [5.035, 0.012, -5.658], [3.776, 5.341, -4.405], [2.519, 2.672, -4.404], [0.0, 6.232, -4.404], [2.518, 6.232, -4.405], [-0.001, 2.672, -4.405], [1.258, 1.78, -4.406], [1.26, 5.341, -4.406], [3.777, 1.78, -4.405], [0.0, 0.0, -3.147], [3.777, 4.451, -3.147], [0.0, 3.561, -3.147], [3.777, 0.89, -3.147], [2.518, 0.0, -3.147], [1.259, 4.451, -3.147], [2.518, 3.561, -3.147], [1.259, 0.89, -3.147], [1.259, 1.78, -1.888], [0.0, 6.231, -1.888], [1.259, 5.341, -1.888], [0.0, 2.67, -1.888], [3.777, 1.78, -1.888], [2.518, 6.231, -1.888], [3.777, 5.341, -1.888], [2.518, 2.67, -1.888], [2.518, 3.561, -0.629], [1.259, 0.89, -0.629], [2.518, 0.0, -0.629], [1.259, 4.451, -0.629], [0.0, 3.561, -0.629], [3.777, 0.89, -0.629], [0.0, 0.0, -0.629], [3.777, 4.451, -0.629], [3.777, 5.341, 0.629], [2.518, 2.67, 0.629], [3.777, 1.78, 0.629], [2.518, 6.231, 0.629], [1.259, 5.341, 0.629], [0.0, 2.67, 0.629], [1.259, 1.78, 0.629], [0.0, 6.231, 0.629], [0.0, 0.0, 1.888], [3.777, 4.451, 1.888], [0.0, 3.561, 1.888], [3.777, 0.89, 1.888], [2.518, 0.0, 1.888], [1.259, 4.451, 1.888], [2.518, 3.561, 1.888], [1.259, 0.89, 1.888], [1.259, 1.78, 3.147], [0.0, 6.231, 3.147], [1.259, 5.341, 3.147], [0.0, 2.67, 3.147], [3.777, 1.78, 3.147], [2.518, 6.231, 3.147], [3.777, 5.341, 3.147], [2.518, 2.67, 3.147], [0.0, -0.001, 4.405], [3.777, 0.89, 4.404], [3.776, 4.454, 4.404], [2.518, -0.001, 4.405], [1.259, 4.453, 4.404], [1.259, 0.89, 4.405], [2.518, 3.56, 4.405], [-0.0, 3.561, 4.406], [5.036, 6.229, 5.663], [3.777, 1.78, 5.66], [1.259, 1.78, 5.661], [2.517, 2.67, 5.662], [2.517, 6.23, 5.664], [1.259, 5.341, 5.661], [5.036, 2.67, 5.662], [3.776, 5.342, 5.662], [5.036, 0.012, 6.921], [1.259, 0.876, 6.917], [2.518, 3.574, 6.92], [3.776, 0.877, 6.913], [2.518, 0.014, 6.921], [1.259, 4.438, 6.915], [3.777, 4.439, 6.918], [-0.0, 3.574, 6.919], [3.776, 1.805, 8.102], [1.258, 1.805, 8.111], [2.517, 2.641, 8.115], [5.038, 6.201, 8.122], [2.518, 6.204, 8.123], [1.261, 5.365, 8.113], [5.035, 2.642, 8.112], [3.778, 5.37, 8.116], [3.77, 1.274, 9.338], [2.516, 3.126, 9.37], [1.264, 1.29, 9.352], [5.039, 6.69, 9.376], [1.257, 4.838, 9.346], [5.036, 3.135, 9.366], [3.781, 4.855, 9.355], [2.519, 6.705, 9.372], [4.187, 2.099, 12.081], [1.647, 1.528, 12.468], [4.198, 6.824, 12.75], [1.682, 6.206, 13.112], [3.072, 4.021, 13.307], [0.63, 3.56, 13.673], [3.102, 1.423, 14.466], [0.558, 0.671, 15.06], [4.083, 5.655, 15.014], [1.621, 5.005, 15.668], [4.205, 3.215, 15.89], [1.586, 2.562, 16.596], [3.048, 0.345, 16.695], [0.623, 6.723, 17.318], [3.159, 4.954, 17.691], [0.531, 4.203, 18.3], [4.116, 2.034, 18.319], [1.63, 1.422, 18.997], [4.122, 6.706, 19.337], [1.581, 6.059, 20.014], [3.065, 3.931, 19.983], [0.644, 3.222, 20.631]]}}], "run_times": ["structure search with the learned potential PET-MAD (150 atoms): 1,050 s on 16 vCPUs (AMD EPYC).", "r²SCAN relaxation in our DFT code (150 atoms): 278 s on 16 vCPUs (AMD EPYC).", "r²SCAN single point in our DFT code (150 atoms): 502 s on 16 vCPUs (AMD EPYC)."]}